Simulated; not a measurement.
{"formula": "NbPd4Cu", "space_group": "C2/m", "property": "plasma frequency and Fermi velocity", "method": {"name": "r²SCAN", "program": "The DFT code and BoltzTraP2 26.3.1", "known_error": "In our tests on 28 metals, its plasma frequencies missed the measured ones by 13% in the median and were mostly too high, most of all in the magnets Fe and FeSn, at 1.7 and 2.6 times the measured."}, "notes": ["BoltzTraP2 interpolated the bands from 614 irreducible k-points. The sums over the Fermi surface are at 300 K, without spin–orbit coupling. The plasma frequency is Drude's, unscreened. All electrons are taken to have one mean free path λ, which isn't calculated. Correlations that make electrons heavier are left out."], "structure": {"cell": {"a": 9.143, "b": 3.655, "c": 5.608, "beta": 109.1}, "sites": [["Nb", "2a", 0, 0, 0], ["Pd", "4i", 0.3376, 0, 0.1721], ["Pd", "4i", 0.3451, 0, 0.6678], ["Cu", "2c", 0, 0, 0.5]], "relaxed_in": "r²SCAN", "starting_structure": "a calculated one from the Alexandria database"}, "values": {"plasma_frequency_eV": 3.75, "rms_fermi_velocity_1e5_m_per_s": 4.08, "resistivity_times_mean_free_path_1e-16_ohm_m2": 15.1, "lowest_plasma_frequency_eV": 3.39, "highest_plasma_frequency_eV": 3.96, "resistivity_times_mean_free_path_along_best_axis_1e-16_ohm_m2": 13.0, "resistivity_times_mean_free_path_along_worst_axis_1e-16_ohm_m2": 18.6}, "ground_state": {"method": "r²SCAN", "program": "dft", "energy_above_hull_meV_per_atom": 32, "magnetic_order": "none"}, "notes_on_the_results": {"notes": ["The plasma frequency is 3.96 eV along b, 3.88 at 8° from c and 3.39 at 8° from the normal to the bc plane, with a root mean square of 3.75. On their own k-mesh, these sums have 0.48 states per eV and atom at the Fermi level.", "The resistivity times λ is 13.0 × 10⁻¹⁶ Ω m² along b, 14.6 along c and 18.6 normal to the bc plane, with a harmonic mean of 15.1."]}, "run_times": {"this_property": ["r²SCAN single point with band energies (6 atoms, 525 k-points, bands at 216 k-points): 24 s on 4 vCPUs (AMD EPYC).", "r²SCAN single point with band energies, 2 runs (6 atoms, 525 k-points): 9 s (bands at 320 k-points) and 12 s (bands at 614 k-points) on 16 vCPUs (AMD EPYC).", "BoltzTraP2, band interpolation and Boltzmann transport, 2 runs (6 atoms, 4 bands): 4 s (216 irreducible k-points) and 5 s (614 irreducible k-points) on 4 vCPUs (AMD EPYC).", "Together these used 7.8 vCPU-minutes."]}}